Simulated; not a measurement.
{"material": "amorphous Al₀.₆B₀.₄O₀.₉₁N₀.₃₉ on Ge", "family": "amorphous insulators on silicon, germanium and other cubic channels", "design": {"channel": "Ge", "host": "Al", "guest": "B", "share": 0.4, "nitrogen": 0.3}, "what": "one cell of amorphous Al₀.₆B₀.₄O₀.₉₁N₀.₃₉", "formula": "Al36B24N24O54", "method": "Quenched from the melt with the learned potential PET-MAD, which also gave the vibrations, and relaxed with its cell in r²SCAN (our DFT code). The gap with vibrations is from one snapshot, so its difference from the gap at rest is noisy. A gap is at Γ. It passes over one filled level for every 20 anions, and up to as many empty ones that are spread over fewer than ten atoms. The optical permittivity is from r²SCAN in VASP.", "check_against_measurements": {"summary": "This method failed its check, against internal photoemission from one group on 12 channels and photoemission from seven groups on silicon. Between channels, a change in the insulator's conduction edge over the channel's valence edge was 0.68 eV off (root mean square), where 0.5 was allowed and predicting no change gives 0.70. A change of insulator was 0.69 eV off for electrons, against 0.64, and 0.87 for holes, against 0.92. Without silica, both were about twice as far off as predicting no change. Against internal photoemission, the conduction edges of insulators other than silica lay 0.5 eV too low on silicon, on average, and 0.5 eV too high on germanium. Barriers for holes were 0.7 eV too high on average, and Al₂O₃'s and HfO₂'s on silicon 0.9 to 2.3 eV too high. Nine of the alloy channels weren't compared, SiGe among them. The channel's gap, which the barrier for electrons subtracts, is unchecked, as are the density, the permittivity and the bonds.", "properties": {}}, "caveats": ["By our own rule, a cell is partly crystallised if its cations' strongest Bragg peak is over half a perfect crystal's. Glassy ones have 0.15 to 0.4 of it, and some lie between.", "The hybrid's gaps of these glasses can miss those of real films by about 2 eV either way. Silica's is 9.9 eV against a measured 8.9 (Afanas'ev and Stesmans, 2000)."], "quench_ps": 14.1, "partly_crystallised": false, "density_g_cm3": 2.378, "optical_permittivity_zz": 2.665, "gap_ev": {"r2scan": 4.125, "hse06": 5.087, "dielectric_dependent_pbe0": 6.968, "dielectric_dependent_pbe0_with_vibrations": 6.554}, "cations": {"Al": {"anions_around": 4.389, "median_bond_angstrom": 1.833}, "B": {"anions_around": 2.75, "median_bond_angstrom": 1.396}}, "largest_force_left_ev_angstrom": 0.044, "structure_from_learned_potential": {"lattice_angstrom": [[11.961, 0.0, 0.0], [0.0, 11.961, 0.0], [0.0, 0.0, 11.961]], "sites_fractional": [["O", 0.6373, 0.5709, 0.1604], ["Al", 0.2102, 0.8955, 0.581], ["O", 0.4975, 0.0904, 0.1497], ["O", 0.2701, 0.5366, 0.7463], ["Al", 0.0377, 0.6947, 0.5648], ["O", 0.5629, 0.4398, 0.58], ["Al", 0.5032, 0.8379, 0.9351], ["Al", 0.0999, 0.9325, 0.0514], ["B", 0.8946, 0.063, 0.5694], ["O", 0.5683, 0.7715, 0.8189], ["B", 0.8841, 0.6055, 0.3889], ["N", 0.437, 0.3443, 0.0882], ["N", 0.2012, 0.8242, 0.0367], ["O", 0.1439, 0.9317, 0.7321], ["B", 0.5208, 0.504, 0.4944], ["O", 0.6332, 0.3662, 0.0652], ["Al", 0.1021, 0.5326, 0.4359], ["B", 0.8147, 0.9337, 0.2705], ["B", 0.8109, 0.2878, 0.5173], ["O", 0.7993, 0.7468, 0.1114], ["Al", 0.6673, 0.6645, 0.838], ["O", 0.55, 0.7781, 0.549], ["Al", 0.7993, 0.0322, 0.0986], ["O", 0.3405, 0.8477, 0.2585], ["B", 0.3041, 0.8742, 0.0121], ["N", 0.6734, 0.5276, 0.8913], ["O", 0.1947, 0.2582, 0.3616], ["N", 0.0071, 0.2279, 0.2953], ["Al", 0.4685, 0.4098, 0.2291], ["O", 0.1782, 0.6503, 0.924], ["N", 0.7178, 0.0777, 0.8219], ["O", 0.9571, 0.8907, 0.0081], ["Al", 0.8453, 0.1641, 0.8708], ["B", 0.4467, 0.2281, 0.6732], ["O", 0.4431, 0.5658, 0.2398], ["Al", 0.6702, 0.5155, 0.3019], ["O", 0.9682, 0.1949, 0.8041], ["Al", 0.0889, 0.2745, 0.8428], ["Al", 0.4282, 0.8617, 0.5759], ["O", 0.9903, 0.0269, 0.6276], ["Al", 0.9735, 0.0797, 0.3423], ["B", 0.3942, 0.4434, 0.0146], ["N", 0.3205, 0.89, 0.4595], ["Al", 0.053, 0.0713, 0.7693], ["Al", 0.0024, 0.8855, 0.6862], ["Al", 0.2661, 0.1325, 0.668], ["O", 0.2384, 0.2634, 0.1778], ["O", 0.3379, 0.1567, 0.9722], ["O", 0.1338, 0.2303, 0.9786], ["N", 0.6138, 0.767, 0.283], ["N", 0.5282, 0.1863, 0.732], ["Al", 0.5528, 0.7163, 0.4165], ["O", 0.3448, 0.382, 0.3051], ["O", 0.5194, 0.9368, 0.6659], ["O", 0.8027, 0.0879, 0.6373], ["Al", 0.6113, 0.5113, 0.0244], ["N", 0.2032, 0.584, 0.3346], ["Al", 0.4911, 0.0385, 0.7661], ["B", 0.6663, 0.9995, 0.9058], ["Al", 0.175, 0.1337, 0.2391], ["Al", 0.7699, 0.7308, 0.2491], ["Al", 0.458, 0.0899, 0.0078], ["O", 0.3687, 0.9515, 0.0672], ["B", 0.3496, 0.8187, 0.365], ["O", 0.0598, 0.3991, 0.4028], ["O", 0.7382, 0.9103, 0.696], ["O", 0.3114, 0.0756, 0.2896], ["N", 0.7011, 0.3165, 0.4938], ["O", 0.1145, 0.0394, 0.3509], ["O", 0.226, 0.0486, 0.5557], ["O", 0.315, 0.8282, 0.6677], ["O", 0.5207, 0.7603, 0.054], ["Al", 0.6415, 0.2298, 0.8269], ["B", 0.1151, 0.1174, 0.0084], ["O", 0.8919, 0.0158, 0.23], ["N", 0.9733, 0.6197, 0.4512], ["N", 0.7048, 0.9593, 0.2244], ["B", 0.1788, 0.6147, 0.2278], ["N", 0.7685, 0.292, 0.9007], ["Al", 0.4017, 0.9813, 0.2149], ["O", 0.1577, 0.1825, 0.7447], ["O", 0.3417, 0.0368, 0.7569], ["O", 0.3558, 0.2421, 0.6198], ["N", 0.5441, 0.9912, 0.9076], ["N", 0.886, 0.5143, 0.7683], ["O", 0.5255, 0.9556, 0.3026], ["O", 0.805, 0.7285, 0.8756], ["O", 0.6407, 0.1849, 0.3447], ["O", 0.4112, 0.5134, 0.4788], ["O", 0.7135, 0.6833, 0.6935], ["O", 0.3539, 0.8486, 0.9037], ["Al", 0.2835, 0.2779, 0.0299], ["N", 0.1485, 0.587, 0.5766], ["B", 0.6415, 0.2931, 0.377], ["N", 0.2886, 0.4201, 0.9692], ["Al", 0.8276, 0.8122, 0.9916], ["Al", 0.6224, 0.0987, 0.229], ["B", 0.2654, 0.3096, 0.2799], ["O", 0.7159, 0.1524, 0.1132], ["N", 0.7977, 0.596, 0.3212], ["O", 0.6911, 0.3508, 0.7031], ["Al", 0.3519, 0.574, 0.3586], ["O", 0.4031, 0.7167, 0.3946], ["O", 0.8424, 0.8397, 0.3222], ["O", 0.5953, 0.5755, 0.4314], ["O", 0.4658, 0.5316, 0.0068], ["N", 0.0795, 0.4265, 0.8342], ["B", 0.1784, 0.7001, 0.0263], ["Al", 0.7613, 0.4284, 0.8184], ["O", 0.5507, 0.2214, 0.9579], ["Al", 0.2786, 0.9041, 0.79], ["O", 0.0818, 0.8339, 0.555], ["B", 0.2146, 0.5608, 0.6602], ["O", 0.8889, 0.076, 0.9828], ["Al", 0.7607, 0.2877, 0.0591], ["Al", 0.2493, 0.0212, 0.4103], ["Al", 0.852, 0.665, 0.7482], ["N", 0.1607, 0.6427, 0.1266], ["N", 0.872, 0.327, 0.1475], ["N", 0.0837, 0.0349, 0.9226], ["B", 0.9656, 0.9869, 0.9284], ["Al", 0.2066, 0.5122, 0.8832], ["B", 0.0817, 0.3004, 0.3605], ["N", 0.5969, 0.3833, 0.3125], ["Al", 0.6284, 0.8147, 0.6787], ["N", 0.1219, 0.0681, 0.1161], ["B", 0.5372, 0.3054, 0.0359], ["B", 0.7532, 0.0202, 0.715], ["B", 0.612, 0.8896, 0.2682], ["O", 0.9391, 0.9567, 0.8135], ["Al", 0.5291, 0.677, 0.1713], ["B", 0.9846, 0.4722, 0.7987], ["O", 0.9579, 0.7415, 0.685], ["B", 0.6524, 0.3707, 0.5937], ["B", 0.936, 0.2817, 0.22], ["O", 0.7306, 0.9371, 0.9819], ["O", 0.9088, 0.2724, 0.5416], ["O", 0.8898, 0.0586, 0.4579]]}, "structure_after_r2scan": {"lattice_angstrom": [[12.367, -0.101, -0.142], [-0.101, 11.815, 0.176], [-0.142, 0.176, 11.62]], "sites_fractional": [["O", 0.635, 0.5668, 0.1706], ["Al", 0.2077, 0.8886, 0.5927], ["O", 0.501, 0.0948, 0.1563], ["O", 0.2749, 0.5343, 0.732], ["Al", 0.0373, 0.6976, 0.5546], ["O", 0.5435, 0.4139, 0.5843], ["Al", 0.5221, 0.8388, 0.9416], ["Al", 0.1055, 0.9332, 0.0398], ["B", 0.8959, 0.0669, 0.5633], ["O", 0.5862, 0.7735, 0.8283], ["B", 0.8816, 0.5966, 0.3918], ["N", 0.4396, 0.3438, 0.0835], ["N", 0.2125, 0.8497, 0.9779], ["O", 0.1396, 0.9231, 0.7359], ["B", 0.5054, 0.4885, 0.4995], ["O", 0.632, 0.3639, 0.0723], ["Al", 0.1039, 0.5417, 0.4166], ["B", 0.8113, 0.9294, 0.2826], ["B", 0.8045, 0.3002, 0.517], ["O", 0.8003, 0.7486, 0.1239], ["Al", 0.6816, 0.6673, 0.8426], ["O", 0.5359, 0.7654, 0.5639], ["Al", 0.798, 0.0288, 0.1013], ["O", 0.3336, 0.8505, 0.261], ["B", 0.3249, 0.8811, 0.0009], ["N", 0.6837, 0.5288, 0.8994], ["O", 0.1934, 0.2566, 0.3553], ["N", 0.0069, 0.2288, 0.2923], ["Al", 0.463, 0.4079, 0.2285], ["O", 0.1864, 0.6572, 0.902], ["N", 0.7217, 0.0813, 0.8183], ["O", 0.9641, 0.8862, 0.009], ["Al", 0.8464, 0.1686, 0.8714], ["B", 0.4432, 0.2272, 0.6758], ["O", 0.4424, 0.5642, 0.2369], ["Al", 0.6608, 0.5071, 0.3182], ["O", 0.9644, 0.2041, 0.8008], ["Al", 0.0884, 0.2787, 0.8336], ["Al", 0.4159, 0.8449, 0.5927], ["O", 0.9909, 0.0307, 0.6217], ["Al", 0.9811, 0.0758, 0.3354], ["B", 0.4001, 0.4467, 0.0055], ["N", 0.3156, 0.8773, 0.4686], ["Al", 0.0422, 0.0774, 0.7642], ["Al", 0.005, 0.8855, 0.6827], ["Al", 0.2617, 0.1253, 0.6789], ["O", 0.2459, 0.2613, 0.1717], ["O", 0.3453, 0.1587, 0.9673], ["O", 0.1425, 0.2339, 0.9722], ["N", 0.6151, 0.7597, 0.2984], ["N", 0.5268, 0.1802, 0.7287], ["Al", 0.5433, 0.7072, 0.4289], ["O", 0.3356, 0.3924, 0.2986], ["O", 0.5077, 0.9286, 0.6735], ["O", 0.81, 0.0942, 0.6317], ["Al", 0.6137, 0.5115, 0.029], ["N", 0.2043, 0.5965, 0.314], ["Al", 0.48, 0.0328, 0.7697], ["B", 0.6706, 0.0027, 0.9052], ["Al", 0.1869, 0.1289, 0.238], ["Al", 0.7651, 0.726, 0.2639], ["Al", 0.4637, 0.0947, 0.0086], ["O", 0.3768, 0.9549, 0.0699], ["B", 0.3447, 0.8126, 0.3697], ["O", 0.0708, 0.4038, 0.3875], ["O", 0.7262, 0.9201, 0.6829], ["O", 0.3159, 0.0739, 0.297], ["N", 0.6948, 0.319, 0.4993], ["O", 0.1188, 0.0372, 0.3499], ["O", 0.2292, 0.0422, 0.5607], ["O", 0.3046, 0.8151, 0.6848], ["O", 0.5326, 0.7647, 0.0673], ["Al", 0.6423, 0.2297, 0.8233], ["B", 0.1175, 0.1202, 0.0048], ["O", 0.8895, 0.0067, 0.2305], ["N", 0.9778, 0.6218, 0.4357], ["N", 0.7032, 0.9555, 0.2385], ["B", 0.1801, 0.643, 0.2086], ["N", 0.7691, 0.2909, 0.9075], ["Al", 0.4054, 0.9823, 0.2223], ["O", 0.1496, 0.1832, 0.7368], ["O", 0.3342, 0.0259, 0.7701], ["O", 0.3484, 0.2391, 0.6324], ["N", 0.5527, 0.9955, 0.9131], ["N", 0.8856, 0.5133, 0.7687], ["O", 0.5253, 0.946, 0.309], ["O", 0.8171, 0.7286, 0.8776], ["O", 0.6408, 0.1785, 0.3534], ["O", 0.4004, 0.5038, 0.4793], ["O", 0.7177, 0.6878, 0.6928], ["O", 0.3822, 0.8435, 0.9059], ["Al", 0.2908, 0.2788, 0.0219], ["N", 0.1509, 0.5958, 0.5613], ["B", 0.6341, 0.2871, 0.383], ["N", 0.2946, 0.4266, 0.9621], ["Al", 0.8356, 0.8098, 0.9983], ["Al", 0.6258, 0.0947, 0.2342], ["B", 0.2629, 0.312, 0.2748], ["O", 0.7174, 0.1481, 0.1173], ["N", 0.7864, 0.5856, 0.34], ["O", 0.6847, 0.3498, 0.7111], ["Al", 0.3461, 0.5665, 0.3502], ["O", 0.4007, 0.71, 0.3933], ["O", 0.8369, 0.8345, 0.3404], ["O", 0.5826, 0.5638, 0.4434], ["O", 0.4743, 0.5326, 0.996], ["N", 0.0818, 0.4336, 0.824], ["B", 0.1857, 0.7213, 0.9963], ["Al", 0.7641, 0.4294, 0.8263], ["O", 0.5523, 0.2241, 0.9564], ["Al", 0.2652, 0.8856, 0.8128], ["O", 0.0811, 0.8387, 0.5476], ["B", 0.2184, 0.564, 0.6447], ["O", 0.8887, 0.0734, 0.9852], ["Al", 0.757, 0.2885, 0.0672], ["Al", 0.2491, 0.0113, 0.4151], ["Al", 0.8537, 0.6665, 0.7445], ["N", 0.1578, 0.6889, 0.1086], ["N", 0.8586, 0.3385, 0.1632], ["N", 0.0741, 0.0429, 0.9194], ["B", 0.9627, 0.9884, 0.9282], ["Al", 0.2108, 0.5154, 0.8701], ["B", 0.085, 0.301, 0.3515], ["N", 0.5819, 0.3759, 0.3199], ["Al", 0.6245, 0.8175, 0.6804], ["N", 0.1327, 0.0641, 0.1134], ["B", 0.5386, 0.3057, 0.0368], ["B", 0.7521, 0.027, 0.7082], ["B", 0.612, 0.8836, 0.2801], ["O", 0.936, 0.9579, 0.8093], ["Al", 0.5345, 0.6737, 0.1815], ["B", 0.9847, 0.4748, 0.7944], ["O", 0.9574, 0.7405, 0.6762], ["B", 0.6419, 0.3632, 0.5986], ["B", 0.9287, 0.287, 0.2274], ["O", 0.7341, 0.9343, 0.9843], ["O", 0.9023, 0.2965, 0.5336], ["O", 0.8925, 0.0649, 0.4489]]}, "run_times": ["r²SCAN and HSE06 on the channel's crystal in our DFT code (8 atoms): 44 s on 16 vCPUs (Intel Xeon).", "melt, quench and vibrations of the glass with PET-MAD, 6 runs (138 atoms): 2,844 to 3,070 s each on 4 vCPUs (AMD EPYC).", "r²SCAN relaxation of the glass in our DFT code, 6 runs (138 atoms): 166 to 634 s each on 16 vCPUs (AMD EPYC, Intel Xeon).", "levels of the glass in our DFT code, once with HSE06 and twice with dielectric-dependent PBE0, 6 runs (138 atoms): 172 to 246 s each on 16 vCPUs (AMD EPYC, Intel Xeon).", "melt and quench of the insulator on the channel with PET-MAD, 10 runs (268 atoms): 653 to 1,098 s each on 16 vCPUs (Intel Xeon).", "r²SCAN relaxation of the stack in our DFT code, 10 runs (268 atoms): 313 to 1,030 s each on 16 vCPUs (AMD EPYC, Intel Xeon)."]}